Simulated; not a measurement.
{"formula": "ThNi2Al3", "space_group": "P6/mmm", "property": "Bader charges", "method": {"name": "r²SCAN, with Bader's analysis of the density", "program": "our DFT code", "known_error": "In our tests on over 100 crystals, our DFT code's and VASP's mean charges of an element differed by 0.01 e in the median, and by about 0.3 e at most, in perchlorates, where our DFT code's match a calculation with all the electrons."}, "notes": ["A Bader charge is not an oxidation state: in a salt it's usually smaller, and in an alloy it also counts how the atoms share the space.", "Our own script averages the atoms' charges, and gives any maximum of the density on a bond between two like atoms of a non-metal or metalloid to those atoms.", "Electrons between the atoms, as in an electride, count as an atom's unless the density has a maximum there.", "The values leave out spin–orbit coupling."], "structure": {"cell": {"a": 5.294, "c": 4.048}, "sites": [["Th", "1a", 0, 0, 0], ["Ni", "2c", "1/3", "2/3", 0], ["Al", "3g", 0.5, 0, 0.5]], "relaxed_in": "r²SCAN", "starting_structure": "a calculated one from the Materials Project"}, "values": {"mean_charges_e": {"Th": 1.6, "Ni": -1.93, "Al": 0.75}, "mean_basin_volumes_Å3": {"Th": 22.4, "Ni": 20.0, "Al": 12.0}}, "ground_state": {"method": "r²SCAN", "program": "our DFT code", "energy_above_hull_meV_per_atom": 0, "magnetic_order": "none"}, "run_times": {"this_property": ["Our DFT code, r²SCAN single point with Bader charges (6 atoms, 1,200 k-points): 27 s on 4 vCPUs (AMD EPYC)."]}}